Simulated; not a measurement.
{"formula": "AgNiP4O12", "space_group": "C2/c", "property": "band gap and magnetic moments under pressure", "method": {"name": "r²SCAN+U (U = 2.4 eV on Ni), from cells of slightly less and more volume with the shape and atoms relaxed, at 0 K", "program": "dft", "known_error": "In our tests of r²SCAN on nine mostly stiff crystals without moments, the gap's dE/d ln V was on average 1.0 eV from the measured one and its dE/dP 7 meV per GPa, though a soft crystal's error per GPa can be many times that, and those tests say nothing of a magnet's slopes."}, "notes": ["The remaining notes are on the crystal's structure and ground state.", "r²SCAN+U can choose the wrong magnetic order, or give one to a crystal that really has none."], "caution": "Some of these results are doubtful; see the notes after them.", "values": {"gap_slope_with_pressure_meV_per_GPa": -7.3, "gap_slope_with_log_volume_eV": 0.39, "least_direct_gap_slope_with_log_volume_eV": 0.54, "log_moment_slope_with_log_volume": -0.03, "hydrostatic_bulk_modulus_GPa": 52.9}, "structure": {"cell": {"a": 12.395, "b": 8.358, "c": 9.7, "beta": 117.08}, "sites": [["Ag", "4e", 0, 0.5483, 0.25], ["Ni", "4c", 0.25, 0.25, 0], ["P", "8f", 0.0085, 0.2337, 0.4752], ["P", "8f", 0.1842, -0.0069, 0.7001], ["O", "8f", 0.0568, 0.3744, 0.4284], ["O", "8f", 0.0571, 0.2601, 0.9271], ["O", "8f", 0.0786, 0.1338, 0.1736], ["O", "8f", 0.1192, 0.1155, 0.559], ["O", "8f", 0.2214, 0.4084, 0.8276], ["O", "8f", 0.2195, 0.0707, 0.8503]], "relaxed_in": "r²SCAN+U (U = 2.4 eV on Ni)", "starting_structure": "a guess, made by putting other elements into another crystal's structure, and relaxing or resizing it with learned potentials"}, "ground_state": {"method": "r²SCAN+U", "program": "dft", "energy_above_hull_meV_per_atom": 3, "band_gap_eV": 1.08, "magnetic_order": "antiferromagnetic"}, "notes_on_the_results": {"notes": ["With 2% less and more volume (steps of 0.02 in ln V), and the shape and atoms relaxed, in the same magnetic order, the pressure changes by +1.10 and −1.02 GPa, which is a bulk modulus of 52.9 GPa. Each 1% of volume changes a by 0.58%, b by 0.12% and c by 0.30%, and the angles too.", "The r²SCAN+U gap changes by −5 meV when squeezed and by +10 meV when stretched, so dE/d ln V is 0.39 eV and dE/dP is −7.3 meV per GPa. The two sides differ, so that slope is rough.", "The least direct gap changes by −9 meV when squeezed and by +12 meV when stretched, so its dE/d ln V is 0.54 eV and its dE/dP is −10.2 meV per GPa.", "The integral of the spin density's size, which is 0.17 μB per atom, changes by +0.06% when squeezed and by −0.05% when stretched, so d ln m/d ln V is −0.03.", "A slope of under 1 eV in the volume is within the method's error, so even its sign is unsure.", "The remaining notes are on the crystal's structure and ground state.", "The crystal has moments on Ag, which has no U, and in our tests on such compounds the gap in r²SCAN+U was typically a third of HSE06's."]}, "run_times": {"this_property": ["r²SCAN+U relaxation in a fixed cell, 9 runs (72 atoms, 48 k-points, spin-polarised): from 3.4 min (5 steps) to 22 min (7 steps) on 16 vCPUs, summing to 72 min.", "r²SCAN+U single point with band energies, 3 runs (72 atoms, 48 k-points, bands at 23 k-points, spin-polarised): 73 to 95 s each on 16 vCPUs (AMD EPYC), summing to 4.1 min.", "Together these used 20 vCPU-hours."]}}